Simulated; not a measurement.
{"formula": "Li3N", "space_group": "P6/mmm", "property": "an insulator's gap by self-consistent GW, with excitons in the screening", "method": {"name": "QSGW with the vertex, starting from the crystal as relaxed in r²SCAN", "program": "VASP 6.6.1; our DFT code", "as_run": ["QSGW with the vertex, by VASP on top of our DFT code's G₀W₀, on the structure that r²SCAN relaxed in our DFT code, without spin–orbit coupling or phonons. Starting from HSE06, the levels and orbitals are iterated in both G and the screening, first plainly and then with the attraction between electrons and holes in the screening."], "by_quantity": ["band gap, least direct gap: QSGW with the vertex"], "in_general": "Quasiparticle self-consistent GW, with a vertex that adds the attraction between electrons and holes to its screening, and so removes most of plain QSGW's excess. A like method missed measured gaps by 0.3 eV on average over 101 crystals (Großmann and colleagues, 2025). Spin–orbit coupling and phonons, which both narrow gaps, are left out. Our DFT code calculates the first step and VASP the further cycles. Our own scripts extrapolate the first step in plane waves and k-points, add the cycles' change, corrected for their coarse mesh, and interpolate onto denser bands.", "caveats": ["The vertex's step is from 48 k-points, with 4 filled bands and 52 empty ones. The numerical error is about ±0.15 eV, its largest part from the vertex's bands and cycles."]}, "notes": ["QSGW with the vertex, by VASP on top of our DFT code's G₀W₀, on the structure that r²SCAN relaxed in our DFT code, without spin–orbit coupling or phonons. Starting from HSE06, the levels and orbitals are iterated in both G and the screening, first plainly and then with the attraction between electrons and holes in the screening.", "The attraction between electrons and holes makes the electrons screen more strongly, and that is what narrows the gap."], "structure": {"cell": {"a": 3.61, "c": 3.856}, "sites": [["Li", "1a", 0, 0, 0], ["Li", "2d", "1/3", "2/3", 0.5], ["N", "1b", 0, 0, 0.5]], "relaxed_in": "r²SCAN", "starting_structure": "a measured one from the Crystallography Open Database"}, "values": {"band_gap_by_QSGW_with_the_vertex_in_eV": 2.89, "least_direct_gap_by_QSGW_with_the_vertex_in_eV": 3.13}, "notes_on_the_results": {"notes": ["Band gap by QSGW with the vertex: 2.89 eV, indirect, from A to Γ. The least direct gap is 3.13 eV, at Γ.", "Between the two edge states HSE06 gives a gap of 2.00 eV, one step of GW from it gives 2.63, QSGW gives 3.46 and QSGW with the vertex gives 2.89."], "on_the_method": {"uncertainty_of_the_calculation": {"band gap": "0.15 eV"}}}, "run_times": {"this_calculation": ["Our DFT code, G₀W₀@HSE06 quasiparticle energies with their ground state, 2 runs (4 atoms, 106 bands, 100 eV screening cutoff): 50 s (6×6×6 k-mesh) and 7.3 min (448 k-points) on 4 vCPUs (AMD EPYC).", "Our DFT code, G₀W₀@r²SCAN quasiparticle energies with their ground state, 4 runs (4 atoms, 24 k-points): from 2 s (106 bands, 100 eV screening cutoff) to 6.7 min (1,459 bands, 600 eV screening cutoff) on 4 vCPUs (AMD EPYC), summing to 8.5 min.", "Our DFT code, r²SCAN single point with band energies, 2 runs (4 atoms, 294 k-points): 1 s (bands at 8 k-points) and 2 s (bands at 60 k-points) on 4 vCPUs (AMD EPYC)."]}}